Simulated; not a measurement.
{"formula": "Mo5MnRh6", "space_group": "Cmmm", "property": "orbital make-up of the electronic states", "method": {"name": "r²SCAN, with Löwdin's projections of the states", "program": "our DFT code", "known_error": "In our tests on 61 crystals, our DFT code and VASP agreed within 0.05 eV on a centre and 1 point on a share nine times in ten, but another choice of orbitals often changes a share by 10 to 60% of itself, and typically moves a centre by 0.1 eV, or by 0.3 for an early metal's d and 0.7 for a metal's p."}, "notes": ["Our DFT code projects the states on free atoms' orbitals, made orthogonal by Löwdin's method, and our own script averages over energy, so counts and shares are approximate.", "A shell's centre is the mean energy of the middle 80% of its filled states, over all its element's atoms, and its marks are the means around their 10% and 90% points. Its count includes its share of the bonds, so a formally empty shell has one too.", "Energies are from the Fermi level, and states are counted down to −12 eV, or −17 for Mo 4d. A shell may have gaps between its marks, so its centre is a mean and needn't be a level. Weight in a distant band can pull a mark far out, and the centre too.", "Densities of states are of both spins, and are converged to about 5%, except beside narrow peaks and in dips. Those at the Fermi level are averaged over about 0.1 eV, so beside a steep edge they take in its tail.", "The rest of the states lies in shells that aren't named, such as most elements' outer s, or in no orbital, as between the atoms. Most metals' empty p shells aren't projected on, so their neighbours' counts and shares take in part of that weight.", "The remaining notes are on the crystal's structure and ground state.", "r²SCAN can give a metal moments that are too large, or that the real one lacks, and can choose the wrong order."], "structure": {"cell": {"a": 3.875, "b": 11.578, "c": 7.697}, "sites": [["Mo", "2a", 0, 0, 0], ["Mo", "4i", 0, 0.3319, 0], ["Mo", "4j", 0, 0.33, 0.5], ["Mn", "2d", 0, 0, 0.5], ["Rh", "4l", 0, 0.5, 0.2521], ["Rh", "8n", 0, 0.167, 0.2492]], "relaxed_in": "r²SCAN", "starting_structure": "a calculated one from the Alexandria database"}, "values": {"filled_shells": {"Mo 4d": {"electrons_per_atom": 5.1, "centre_eV": -2.8, "lower_mark_eV": -5.2, "upper_mark_eV": -0.6}, "Mn 3d": {"electrons_per_atom": 5.5, "centre_eV": -2.8, "lower_mark_eV": -4.7, "upper_mark_eV": -0.8}, "Rh 4d": {"electrons_per_atom": 8.2, "centre_eV": -3.14, "lower_mark_eV": -5.1, "upper_mark_eV": -1.0}}, "states_at_the_fermi_level_per_eV_per_atom": 0.55, "mean_states_per_eV_per_atom_in_ranges_from_the_fermi_level": {"−1.5 to 0 eV": 1.04, "−0.3 to 0 eV": 0.64, "0 to 0.3 eV": 0.61, "0 to 1.5 eV": 0.83}, "shares_at_the_fermi_level_percent": {"Mo 4d": 49, "Rh 4d": 33, "Mn 3d": 6, "the rest": 12}, "states_at_the_fermi_level_per_eV_per_atom_of_its_element": {"Mo 4d": 0.64, "Mn 3d": 0.4, "Rh 4d": 0.37}}, "ground_state": {"method": "r²SCAN", "program": "our DFT code", "energy_above_hull_meV_per_atom": 41, "magnetic_order": "antiferromagnetic"}, "notes_on_the_results": {"notes": ["Within 1.5 eV of the Fermi level the density of states, per eV and atom and averaged over about 0.1 eV, is highest (1.27) at −1.20 eV. Within 1.5 eV of the Fermi level it is lowest (0.55) at the Fermi level."]}, "run_times": {"this_property": ["Our DFT code, r²SCAN single point with density of states (24 atoms, 135 k-points, 918-point k-mesh for the density of states, spin-polarised): 2.3 min on 16 vCPUs (AMD EPYC)."]}}